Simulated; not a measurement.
{"formula": "Sc2Br3", "space_group": "C2/m", "property": "refractive index and optical absorption", "method": {"name": "r²SCAN+rVV10 by independent particles, moved to HSE06's gap, without excitons, local fields, phonons or spin–orbit coupling", "program": "dft", "known_error": "In our tests on 54 crystals with direct gaps over 1.2 eV, it missed the refractive index measured below the gap by 3% on average, while Abbe numbers were about a quarter too high, and absorption near the edge was often only half the measured."}, "notes": ["Local fields would lower the index and the absorption most for light polarised perpendicular to its chains.", "The onsets share the error of HSE06's gap. In our tests on 150 semiconductors to which it gave 1 to 4 eV, HSE06 missed the measured gap by 0.3 eV on average, and was up to about 1 eV too narrow in ionic ones."], "caution": "The crystal's structure or ground state is in some doubt; see the notes after the results.", "structure": {"cell": {"a": 16.684, "b": 3.637, "c": 9.739, "beta": 109.71}, "sites": [["Sc", "4i", 0.0782, 0, 0.2504], ["Sc", "4i", 0.4192, 0, 1.0341], ["Br", "4i", 0.0806, 0, 0.752], ["Br", "4i", 0.2005, 0, 0.1325], ["Br", "4i", 0.3597, 0, 0.5436]], "relaxed_in": "r²SCAN+rVV10", "starting_structure": "a calculated one, made by putting other elements into a structure from the Materials Project or the Crystallography Open Database and relaxing it with the learned potential PET-OMat"}, "values": {"refractive_index_at_long_wavelengths": 2.63, "electronic_permittivity": 6.91, "refractive_index_at_589_nm": 1.83, "refractive_index_at_589_nm_by_polarisation": {"at 31° from c": 1.44, "along b": 1.92, "at 12° from a": 2.13}, "birefringence_at_long_wavelengths": 0.091, "birefringence_at_589_nm": 0.689, "abbe_number": null, "onset_of_direct_absorption_at_1_per_μm_eV": 1.26, "onset_above_band_gap_eV": 0.17, "onset_of_direct_absorption_at_10_per_μm_eV": 1.49, "direct_absorption_at_589_nm_per_μm": 23, "efficiency_of_an_ideal_solar_cell_0.5_μm_thick_by_direct_absorption_percent": 27.0}, "ground_state": {"method": "r²SCAN+rVV10", "program": "dft", "energy_above_hull_meV_per_atom": 0, "magnetic_order": "none"}, "notes_on_the_results": {"notes": ["Every transition is moved up by 0.33 eV, which makes the least direct gap 1.26 eV, as in HSE06. The band gap in HSE06 is 1.09 eV, and without phonons nothing is absorbed between the two.", "The transition across r²SCAN+rVV10's least direct gap, at Γ, is weak: its Kane energy 2|p|²/m is 0.22 eV, as a mean over polarisations. No transition at that point up to 3.0 eV higher has a mean Kane energy of 1 eV.", "Some polarisation reaches 1 per μm at 1.26 eV, and at 1.56 eV all of them do, a spread of 0.30 eV. The first polarisation lies at 6° from a and the last along b, 90° apart.", "Up to 8 eV, the mean ε₂, smoothed by 0.1 eV, has peaks of 10 at 1.8 eV and 3.1 at 4.6 eV.", "Light of 589 nm lies above the direct gap, so the index there is the real part of a complex one, which we haven't tested and which can change fast with the wavelength. The mean index doesn't rise from 656 nm to 486, where it is 2.50 and 2.00, so it has no Abbe number.", "Sunlight (AM1.5G) offers 44.4 mA/cm² above the band gap of 1.09 eV, of which a film 500 nm thick on a mirror, with no reflection at its front, absorbs 36.9 by direct transitions. With only the radiative loss of a perfect absorber with that gap, a film's efficiency would be 27.0%.", "The remaining notes are on the crystal's structure and ground state.", "The crystal's relaxation moved far from the starting structure.", "An estimate puts this formula's other structure higher. It rests on a stored DFT result in the DFT code's r²SCAN, shifted by a fit to the scale of the DFT code's r²SCAN+rVV10. Only the shift depends on a structure that a learned potential relaxed.", "At its size, the gap in r²SCAN+rVV10 is typically 20 to 40% too narrow, by our tests, and can be under half the real one."]}, "run_times": {"this_property": ["HSE06 single point with band energies (10 atoms, 60 k-points, bands at 5 k-points): 13 s on 16 vCPUs (AMD EPYC).", "r²SCAN+rVV10 single point with independent-particle optics (10 atoms, 120 k-points, 60-point k-mesh for the optics, 113 bands, k·p interpolation between the k-points): 1.9 min on 4 vCPUs (Intel Xeon).", "r²SCAN+rVV10 single point with independent-particle optics (10 atoms, 120 k-points, 1 k-point for the optics, 36 empty bands): 61 s on 4 vCPUs (Intel Xeon).", "Together these used 15 vCPU-minutes."]}}